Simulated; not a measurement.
{"formula": "NaHg2O2I", "space_group": "P6_222", "property": "Seebeck coefficient against doping and temperature", "of": {"carriers": "electrons"}, "method": {"name": "Boltzmann equation at a constant relaxation time, on r²SCAN's bands with spin–orbit coupling", "program": "The DFT code and BoltzTraP2 26.3.1", "known_error": "In our only tests with gaps over 1 eV in r²SCAN, on three oxides and TiCoSb, whose gaps reach 2.2 eV, it fell short of all 14 measured coefficients, typically by a third. Our checks add no k-points between the lines that a note describes, so a value can occasionally be off by several times what they show, above all where many bands cross near an edge, as in a supercell."}, "notes": ["Each mass is that of one parabolic band with as many electrons and the same conductivity or Seebeck coefficient.", "The values without an axis are for grains of all orientations side by side.", "While one sign of carrier conducts, the coefficient depends on how the relaxation time changes with energy, and not on its length. The second set of values has scattering in proportion to the density of states, which in doped crystals missed measurements by more, nearly always falling short, and sometimes had the wrong sign.", "The highest power factor is sought among the dopings of 10¹⁷ to 10²¹ per cm³ that give the coefficient the carriers' own sign, and leave the Fermi level within 0.5 eV of the gap.", "Doping only moves the Fermi level in the static crystal's bands, which is crude at 10²¹ per cm³. Phonon drag and polarons are left out, and whether the crystal can be so doped or so heated isn't calculated.", "The remaining notes are on the crystal's structure and ground state.", "The gap in r²SCAN is typically 20 to 30% too narrow, by our tests.", "With spin–orbit coupling a gap in r²SCAN is usually too narrow, so it needn't be nearer the real one than the gap without."], "caution": "Some of these results are doubtful; see the notes after them.", "structure": {"cell": {"a": 6.692, "c": 10.117}, "sites": [["Na", "3a", 0, 0, 0], ["Hg", "6f", 0.5, 0, 0.167], ["O", "6j", 0.1497, 0.2994, 0.5], ["I", "3d", 0.5, 0, 0.5]], "relaxed_in": "r²SCAN", "starting_structure": "a measured one from the Crystallography Open Database"}, "values": {"net_doping_per_cm3": [1e+18, 1e+19, 1e+20, 1e+21], "seebeck_coefficient_microvolt_per_K": {"300 K": [-401, -211, -68, null], "600 K": [-492, -297, -124, null], "900 K": [-546, -349, -166, null]}, "seebeck_coefficient_with_scattering_by_density_of_states_microvolt_per_K": {"300 K": [-355, -169, -42, null], "600 K": [-443, -248, -84, null], "900 K": [-494, -297, -118, null]}, "seebeck_coefficient_by_axis_microvolt_per_K": {"a": {"300 K": [-401, -211, -68, null], "600 K": [-492, -296, -123, null], "900 K": [-546, -349, -166, null]}, "c": {"300 K": [-402, -212, -69, null], "600 K": [-494, -298, -124, null], "900 K": [-547, -350, -166, null]}}, "conductivity_over_relaxation_time_1e18_per_ohm_m_s": {"300 K": [0.062, 0.61, 5.7, null], "600 K": [0.059, 0.58, 5.6, null], "900 K": [0.056, 0.56, 5.3, null]}, "conductivity_over_relaxation_time_by_axis_1e18_per_ohm_m_s": {"a": {"300 K": [0.078, 0.77, 7.2, null], "600 K": [0.074, 0.74, 7.0, null], "900 K": [0.071, 0.7, 6.7, null]}, "c": {"300 K": [0.029, 0.28, 2.7, null], "600 K": [0.028, 0.27, 2.6, null], "900 K": [0.026, 0.26, 2.5, null]}}, "undoped_seebeck_coefficient_microvolt_per_K": {"900 K": -502}, "undoped_seebeck_coefficient_with_scattering_by_density_of_states_microvolt_per_K": {"900 K": -920}, "undoped_seebeck_coefficient_by_axis_microvolt_per_K": {"a": {"900 K": -455}, "c": {"900 K": -804}}, "undoped_conductivity_over_relaxation_time_1e18_per_ohm_m_s": {"900 K": 0.00031}, "undoped_conductivity_over_relaxation_time_by_axis_1e18_per_ohm_m_s": {"a": {"900 K": 0.0004}, "c": {"900 K": 0.00012}}, "undoped_carriers_of_each_sign_per_cm3": {"900 K": 4300000000000000.0}, "fermi_level_above_the_conduction_band_bottom_eV": {"300 K": [-0.05, 0.01, 0.15, null], "600 K": [-0.17, -0.04, 0.13, null], "900 K": [-0.3, -0.12, 0.11, null]}, "conductivity_mass_in_electron_masses": {"300 K": [0.46, 0.46, 0.49, null], "600 K": [0.48, 0.48, 0.51, null], "900 K": [0.5, 0.51, 0.53, null]}, "seebeck_mass_in_electron_masses": {"300 K": [0.49, 0.49, 0.5, null], "600 K": [0.5, 0.5, 0.5, null], "900 K": [0.5, 0.5, 0.51, null]}, "highest_power_factor_over_relaxation_time_1e10_W_per_m_K2_s": {"300 K": 3.1, "600 K": 8.5, "900 K": 15}, "doping_at_that_power_factor_per_cm3": {"300 K": 3e+19, "600 K": 8e+19, "900 K": 1e+20}, "seebeck_coefficient_at_that_power_factor_microvolt_per_K": {"300 K": -134, "600 K": -138, "900 K": -142}, "gap_of_these_bands_eV": 1.67}, "ground_state": {"method": "r²SCAN", "program": "dft", "energy_above_hull_meV_per_atom": 0, "magnetic_order": "none"}, "notes_on_the_results": {"notes": ["The bands have a gap of 1.67 eV, against a gap of 1.86 eV without spin–orbit coupling.", "Within 0.3 eV of their bottom, the conduction bands have minima at Γ (one valley).", "The sums count the calculated bands' states within 1.2 eV of the band edges, with BoltzTraP2's limit on the Fermi function's argument (fd._FD_XMAX) set to 60. For the second set, our script finds the mean squared velocity at each energy in bins of 0.005 meV, on up to eight randomly shifted k-meshes.", "BoltzTraP2 interpolated the bands from 189 k-points that symmetry leaves distinct, and misses further points near the edges by about 1 meV. The crystal's lattice planes lie up to 10.1 Å apart, so each k-point near a band edge was put on a line of 16 across the zone, at right angles to those planes. As a check, the sums were repeated with lines of half as many, and with a Fourier series that is smoother from one line to the next, each time with other random shifts. That changes the given tables of Seebeck coefficients and conductivities by 2% or less, with a coefficient's size taken as at least 86 μV/K and at most 500.", "The undoped values hang on the gap, and the coefficient above all on the assumption that electrons and holes have the same relaxation time. At 900 K they hold only for a perfect crystal, since a real one's defects can outnumber so few carriers. At 300 and 600 K so few carriers cross the gap that they aren't given.", "A null Seebeck coefficient at one doping is where the Fermi level would lie over 0.5 eV beyond the gap, which wasn't calculated."]}, "run_times": {"this_property": ["r²SCAN+SOC single point with band energies, 3 runs (18 atoms, 48 k-points): from 51 s (bands at 28 k-points) to 2.2 min (bands at 88 k-points) on 16 vCPUs (Intel Xeon), summing to 4.4 min.", "r²SCAN+SOC single point with band energies (18 atoms, 48 k-points, bands at 98 k-points): 4.5 min on 16 vCPUs (Intel Xeon).", "BoltzTraP2, band interpolation and Boltzmann transport, 3 runs (18 atoms, 24 bands): from 20 s (125 irreducible k-points) to 25 s (189 irreducible k-points) on 4 vCPUs (Intel Xeon), summing to 67 s.", "BoltzTraP2, band interpolation and search for valleys (18 atoms, 24 bands, 97 irreducible k-points): 2 s on 4 vCPUs (AMD EPYC).", "Together these used 2.5 vCPU-hours."]}}